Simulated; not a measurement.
{"formula": "CdIn4P4Se", "space_group": "R3m", "property": "point defect", "of": {"defect": "F on Se's site"}, "method": {"name": "HSE06 supercell at one k-point, with the atoms held where r²SCAN+rVV10 left them after a search in PBEsol, and corrected for its size", "program": "VASP 6.6.1, with our DFT code for the band gap and the permittivities, and pydefect 0.10.1 for the correction"}, "notes": ["Charges from +1 to −1 were calculated, in a supercell of 70 atoms whose images lie 11.1 Å apart. There, at one mean-value k-point, away from Γ, VASP relaxed 13 defect structures with PBEsol, and then, with r²SCAN+rVV10, the best at each charge that the defect held. A relaxation stops, often at its first step in the second functional, once it is predicted to gain under 4 meV more in the first or 8 meV in the second, and that gain is counted. One that runs out of steps may have up to 50 meV left. The size correction (after Kumagai and Oba) uses a static permittivity of 12.1 to 12.2 by axis.", "Only the nearest neighbours are listed, so longer bonds may be left out."], "caution": "Some of these results are doubtful; see the notes after them.", "values": {"host_band_gap_eV": 1.25, "stable_charges": [1, -1], "further_charges_may_be_stable": true, "transition_levels": [{"charges": "+1/-1", "above_valence_band_eV": 1.21, "below_conduction_band_eV": 0.04}]}, "structure": {"cell": {"a": 4.178, "c": 51.618}, "sites": [["Cd", "3a", 0, 0, 0], ["In", "3a", 0, 0, 0.1957], ["In", "3a", 0, 0, 0.3977], ["In", "3a", 0, 0, 0.5945], ["In", "3a", 0, 0, 0.7967], ["P", "3a", 0, 0, 0.0484], ["P", "3a", 0, 0, 0.2455], ["P", "3a", 0, 0, 0.4475], ["P", "3a", 0, 0, 0.8464], ["Se", "3a", 0, 0, 0.645]], "relaxed_in": "r²SCAN+rVV10", "starting_structure": "a calculated one, made by putting other elements into a structure from the Materials Project or the Crystallography Open Database and relaxing it with the learned potential PET-OMat"}, "ground_state": {"method": "r²SCAN+rVV10", "program": "our DFT code", "energy_above_hull_meV_per_atom": 11, "magnetic_order": "none"}, "notes_on_the_results": {"notes": ["VASP then ran HSE06 on four of the defect's structures and on the perfect cell, with the atoms held. Those are the states that were stable in r²SCAN or might become so, and the hybrid hasn't tested any other charge. The valence-band top is the perfect cell's highest level, moved by r²SCAN's step from its k-point to the true top, and the gap of 1.2 eV is HSE06's by our DFT code.", "As the Fermi level rises through the gap, the defect's charge goes from +1 to −1. (+1/−1) lies 1.21 eV above the valence-band top and 0.04 eV below the conduction-band bottom. It takes more than one electron at once, but there the charge 0 lies 0.03 eV higher by a hydrogen-like estimate, so near that a negative U isn't shown.", "Counting from the valence-band top, the study from r²SCAN+rVV10's energies, in the same gap, has (+1/−1) at 1.03 eV.", "At a charge of +1, it has 1 In at 2.23 Å and 2 Cd at 2.49 to 2.54 Å, where Se had 1 In at 2.61 Å and 3 Cd at 2.66 Å (of which 1 Cd is now 3.44 Å away), and lies 0.4 Å off the site. At a charge of −1, it has 3 Cd at 2.26 to 2.38 Å, where Se had 1 In at 2.61 Å and 3 Cd at 2.66 Å (of which 1 In is now 3.00 Å away), and lies 1.1 Å off the site, and one In atom has moved 0.8 Å towards the defect's site.", "The level (+1/−1) lies so near the conduction-band bottom that the charge −1 may not be stable.", "The remaining notes are on the crystal's structure and ground state.", "At its size, the gap in r²SCAN+rVV10 is typically 20 to 40% too narrow, by our tests, and can be under half the real one."], "on_the_method": {"known_error": "Twenty donors' levels were 0.13 eV from measured ones on average, but the eight deeper than 0.1 eV were 0.3 off and the worst 1.2."}}, "run_times": {"this_property": ["Our DFT code, r²SCAN single point, 2 runs (10 atoms): 10 s (49 k-points) and 15 s (196 k-points) on 4 vCPUs.", "Our DFT code, r²SCAN single point with band energies, 2 runs (10 atoms, 121 k-points): 14 s (bands at 3 k-points) and 24 s (bands at 72 k-points) on 4 vCPUs (AMD EPYC).", "Our DFT code, HSE06 single point with band energies (10 atoms, 100 k-points, bands at 1 k-point): 2.1 min on 16 vCPUs (AMD EPYC).", "Our DFT code, r²SCAN single point with band energies (10 atoms, 100 k-points, bands at 4 k-points): 13 s on 4 vCPUs (AMD EPYC).", "Our DFT code, r²SCAN DFPT Γ-point phonons, permittivity and Born charges with their ground state (10 atoms, 121 k-points, 484-point k-mesh for the density and further k-points of its own for the field's response): 2.1 min on 16 vCPUs (AMD EPYC).", "pydefect, finite-size charge corrections, 17 runs: 2 to 4 s each on 4 vCPUs (AMD EPYC), summing to 48 s.", "Its runs, timed or not, include those on the perfect crystal, and the semilocal search for the defect's structures."]}}